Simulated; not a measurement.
{"formula": "Y2Sc3Sn4", "space_group": "P2_1/c", "property": "relaxed structure and formation energy", "method": {"name": "r²SCAN", "program": "dft", "known_error": "On alloys and other crystals with few anions or none in our tests, it missed measured formation enthalpies by 0.05 eV per atom and volumes by 1.5% on average. Its competing phases and elements may have used any of our builds. Put on one zero, their energies agreed within 0.13 meV per atom in nine of ten, but about one magnetic run in fifty ended in another state."}, "notes": ["A learned potential took the relaxation's first steps, and DFT finished it. No distortion of lower symmetry was looked for, except any that an order of spins or orbitals brings, so the crystal may be unstable against one.", "The values with spin–orbit coupling rest on a further run, with no atom moved. All the others leave it out.", "The hull is built from a list of measured and predicted phases of these elements, in the same method. Most of those were relaxed by a learned potential and then loosely by DFT, which in a few left the potential's cell as it was.", "In our tests the cohesive energies of 22 transition metals missed by 0.4 eV per atom on average, and a compound carries its elements' errors in proportion.", "The states at the Fermi level are averaged over about 0.1 eV.", "A label such as Sc1 counts that element's sites, in the structure's order.", "Our list of phases has no other structure of this formula, so none was compared.", "r²SCAN puts grey tin, the reference for Sn, about 0.1 eV per atom too far below white tin, the metal (against the real difference in Mehl et al., arXiv:2010.07168). So a metal's formation energy can be about 0.1 eV too high for each Sn atom, as our fit to measured intermetallics also finds, with a wide scatter. That changes its energy above the hull only where elemental Sn is a competing phase."], "structure": {"cell": {"a": 7.962, "b": 7.92, "c": 7.702, "beta": 110.94}, "sites": [["Y", "4e", 0.3076, 0.1785, 0.443], ["Sc", "2a", 0, 0, 0], ["Sc", "4e", 0.2514, 0.6621, 0.2602], ["Sn", "4e", 0.0065, 0.1375, 0.6394], ["Sn", "4e", 0.4147, 0.5428, 0.6621]], "relaxed_in": "r²SCAN", "before_relaxation": {"source": "a calculated one from the Alexandria database", "space_group": "P2_1/c", "cell": {"a": 7.958, "b": 7.929, "c": 7.701, "beta": 110.7}, "sites": [["Y", "4e", 0.3087, 0.177, 0.4428], ["Sc", "2a", 0, 0, 0], ["Sc", "4e", 0.2513, 0.6636, 0.259], ["Sn", "4e", 0.0075, 0.1373, 0.6396], ["Sn", "4e", 0.4152, 0.5424, 0.6597]]}}, "values": {"formation_energy_eV_per_atom": -0.85, "energy_above_hull_meV_per_atom": 0, "cohesive_energy_eV_per_atom": 4.56, "band_gap_eV": 0.0, "states_at_fermi_level_per_eV_per_atom": 0.48, "unenhanced_sommerfeld_coefficient_mJ_per_K2_per_mol_of_atoms": 1.13, "density_g_per_cm3": 5.77, "volume_Å3_per_atom": 25.2, "magnetic_order": "none", "formation_energy_with_spin_orbit_eV_per_atom": -0.852, "band_gap_with_spin_orbit_eV": 0.0, "states_at_fermi_level_with_spin_orbit_per_eV_per_atom": 0.48, "dimensions_of_bonding": 3, "is_polar": false, "nearest_neighbours_Å": {"Sc–Sn": 2.9, "Y–Sn": 3.06}, "neighbours": {"Y": "7 Sn at 3.06 to 3.43 Å and 4 Sc at 3.66 to 3.77 Å", "Sc1": "6 Sn (2 at 3.00, 2 at 3.06 and 2 at 3.10 Å), 4 Sc (2 at 3.42 and 2 at 3.51 Å) and 4 Y (2 at 3.67 and 2 at 3.70 Å)", "Sc2": "6 Sn at 2.90 to 3.05 Å, 2 Sc at 3.42 and 3.51 Å and 2 Y at 3.66 and 3.77 Å", "Sn1": "5 Sc at 2.91 to 3.06 Å, 1 Sn at 3.03 Å and 3 Y (1 at 3.06, 1 at 3.28 and 1 at 3.43 Å)", "Sn2": "4 Sc at 2.90 to 3.10 Å, 4 Y at 3.13 to 3.42 Å and 1 Sn at 3.31 Å"}, "lowest_mixture_of_other_formulas": [{"formula": "Sc6Sn5", "space_group": "Ibam", "share_of_atoms": 0.524, "formation_energy_eV_per_atom": -0.729, "structure_is_from": "the Materials Project"}, {"formula": "Y5Sn4", "space_group": "Pnma", "share_of_atoms": 0.4, "formation_energy_eV_per_atom": -0.891, "structure_is_from": "the Materials Project"}, {"formula": "Sc5Sn3", "space_group": "P6_3/mcm", "share_of_atoms": 0.076, "formation_energy_eV_per_atom": -0.753, "structure_is_from": "the Materials Project"}], "energy_above_that_mixture_meV_per_atom": -54}, "notes_on_the_results": {"notes": ["The formation energy is relative to hcp Y (ferromagnetic in r²SCAN, unlike the real metal; the moments lower that metal by about 40 meV per Y atom), hcp Sc (ferromagnetic in r²SCAN, unlike the real metal; the moments lower that metal by about 40 meV per Sc atom) and grey Sn.", "The relaxed crystal is itself among the listed phases, one from Alexandria.", "No lower state came from starting with parallel or opposed spins."]}, "run_times": {"relaxation_and_ground_state": ["The learned potential PET-MAD, first guess at the structure, which DFT may not use (18 atoms): 11 s on 4 vCPUs (Intel Xeon).", "r²SCAN single point (18 atoms, 3×3×3 k-mesh, spin-polarised): 47 s on 4 vCPUs (AMD EPYC).", "r²SCAN single point, 12 runs: from 9 s (18 atoms, 72 k-points, light settings) to 41 s (18 atoms, 72 k-points, spin-polarised, light settings) on 16 vCPUs, summing to 4.2 min.", "r²SCAN relaxation (18 atoms, 90 k-points, 6 steps): 29 s on 16 vCPUs (AMD EPYC).", "r²SCAN single point with band energies (18 atoms, 96 k-points, bands at 180 k-points): 36 s on 16 vCPUs (AMD EPYC).", "r²SCAN single point with density of states (18 atoms, 40 k-points, 320-point k-mesh for the density of states): 16 s on 16 vCPUs (AMD EPYC).", "r²SCAN+SOC single point with density of states (18 atoms, 40 k-points, 320-point k-mesh for the density of states): 64 s on 16 vCPUs (AMD EPYC).", "Together these used 1.8 vCPU-hours."]}}